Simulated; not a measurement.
{"material": "amorphous SiO₂/largely crystalline HfO₂ with an oxide layer of 50% Ge and 50% Zr", "family": "dipole layers between amorphous silica and largely crystalline hafnia", "design": {"dopant": "Ge", "codopant": "Zr", "share": 50}, "added_cations_1e14_per_cm2": {"Ge": 3.63, "Zr": 3.63}, "method": "Learned potentials made this structure. NEP89 quenched the two films, and PET-MAD relaxed them, and then, with every mass set to 25 u, melted the middle of the stack at 5000 K, held it at 3200 K for 4.5 ps, cooled it to 1400 K in 9 ps and then to 100 K, and relaxed it. r²SCAN at 500 eV (PAW, Γ point, dipole correction) then relaxed it for up to 12 steps, towards 0.12 eV/Å. Atoms tagged 0 stayed where the potentials put them, and those tagged 2 moved as one body. The undoped stacks' and crystalline oxides' values were calculated beforehand in the DFT code, with the same PAW files. A threshold shift is the vacuum step of a blank, which is the same stack with a layer of HfO₂, less this stack's.", "check_against_measurements": "This method missed its check: for six elements, differences between mean shifts were 0.32 V off, where 0.25 was allowed and predicting no change gives 0.44. That supports a large change's direction, and not its size. The other quantities are unchecked. No measured shift was compared for Ge. No measured shift was compared for Zr.", "limits": "There is no silicon channel, gate metal or fixed charge, and the layer was put at the interface by hand. The potentials have no explicit long-range electrostatics. PET-MAD's energies favour large dipoles more than r²SCAN's do, so it probably exaggerates differences between layers. The slab's free faces can set its gap. The melt's height is fixed by an assumed volume for each oxide, which the added thickness mostly repeats.", "note": "This is one small glass. Its step scatters from glass to glass by 0.6 to 1.2 V, depending on the layer, so only the mean of many is a prediction. A state's shares are as the DFT code divides it among the atoms, and another division would give other shares.", "zero_of_the_shifts": "The blank only adds HfO₂ to HfO₂, which should shift nothing, yet its vacuum step lies 0.26 ± 0.05 V from that of the stack with no layer, for an unknown cause. So the zero of these shifts is unsure by about that much, and those from the blank were mostly more negative than the measured ones. This layer's mean shift is negative from the blank and positive from the stack with no layer, so the calculation doesn't show which way it moves a threshold.", "threshold_shift_of_all_cells_V": {"mean": -0.046, "standard_error": 0.062, "cells": 127, "mean_from_the_stack_with_no_layer": 0.218}, "r2SCAN": {"vacuum_step_hafnia_less_silica_eV": -1.569, "slab_gap_eV": 4.089, "highest_filled_state_shares": {"O": 0.94, "Si": 0.0, "Hf": 0.05, "Ge": 0.0, "Zr": 0.0}, "lowest_empty_state_shares": {"O": 0.49, "Si": 0.0, "Hf": 0.16, "Ge": 0.18, "Zr": 0.16}, "threshold_shift_V": 0.076, "largest_force_left_eV_per_angstrom": 0.112, "dopants": {"Ge": {"effective_coordination_number": 4.09, "oxygen_bond_angstrom": 1.782, "share_of_its_oxygens_on_Si": 0.19, "share_of_its_oxygens_on_Hf": 0.5}, "Zr": {"effective_coordination_number": 5.41, "oxygen_bond_angstrom": 2.091, "share_of_its_oxygens_on_Si": 0.05, "share_of_its_oxygens_on_Hf": 0.73}}, "Si_O_Si_bridges": 46, "oxygens_on_one_Si": 4, "O_O_bonds": 0}, "HSE06_on_that_structure": {"vacuum_step_hafnia_less_silica_eV": -1.654, "slab_gap_eV": 5.21}, "structure_from_the_learned_potentials": {"cell_angstrom": [10.5, 10.5, 29.0], "elements": "O Si Si O O Si Si O O Si O O Si O O O O O Si O O O O O O O O O Si O O Si O O O Si Si O O O Si O O O Si O O Si O O Si Si Si O Si O O O O Si O O Si Si Si O Si Si O O O O Hf Hf O Hf Hf O O O Hf Hf O O O O O O O O O O Hf O O O Hf Hf Hf O O O O O O Hf O Hf O O O O O O O O O Hf Hf Hf O O O Hf O O O Hf O O Hf Hf Hf O O Hf O O Hf O O Hf O Hf Ge O Ge Zr Ge O O O Zr Zr O O O O Zr O O O O O Ge O O O", "tags": "100010111110100100110000101010101110111100001000010111000110101000100110121112112212122212122221121221112221121211222221211111121211212222111122111111111111111111111111", "positions_angstrom": [[10.145, 10.361, 10.119], [2.773, 7.508, 6.013], [5.548, 6.995, 6.817], [3.584, 1.217, 7.758], [2.08, 1.75, 10.102], [3.217, 6.475, 8.523], [10.195, 4.913, 10.513], [2.802, 4.209, 11.196], [4.014, 0.029, 10.111], [4.466, 10.259, 11.655], [8.521, 2.448, 9.1], [2.497, 7.604, 7.612], [1.818, 2.938, 11.19], [8.548, 8.969, 5.855], [0.393, 4.509, 6.591], [10.224, 8.404, 11.958], [6.854, 7.806, 7.329], [10.115, 5.268, 8.954], [3.476, 1.356, 9.362], [4.648, 8.673, 11.848], [9.142, 8.653, 8.425], [6.147, 5.694, 6.055], [2.276, 0.732, 5.625], [8.913, 0.657, 7.392], [0.377, 3.478, 10.76], [10.33, 0.14, 5.248], [1.819, 2.5, 12.739], [8.212, 4.478, 7.299], [9.79, 9.917, 11.69], [4.796, 1.503, 5.475], [8.689, 4.526, 10.985], [2.027, 4.667, 6.545], [2.979, 6.602, 10.109], [8.189, 9.854, 11.96], [4.323, 2.646, 9.712], [0.05, 9.358, 8.845], [5.395, 3.78, 9.501], [3.381, 0.239, 12.756], [5.844, 0.565, 11.945], [2.172, 7.933, 12.247], [6.69, 4.342, 6.756], [7.545, 0.778, 5.131], [4.416, 7.71, 5.86], [2.776, 3.269, 6.135], [7.32, 0.534, 11.319], [5.593, 3.934, 7.898], [2.401, 5.958, 5.577], [9.656, 5.201, 7.407], [9.346, 6.672, 6.796], [8.209, 1.868, 11.652], [8.824, 0.057, 5.86], [3.71, 5.505, 11.097], [0.943, 7.644, 11.224], [0.956, 8.256, 9.696], [1.202, 10.078, 5.953], [2.55, 5.073, 8.033], [4.798, 6.534, 8.177], [0.48, 6.08, 11.273], [5.022, 5.136, 10.262], [6.364, 1.635, 5.888], [6.564, 3.245, 10.411], [6.475, 1.238, 7.471], [8.125, 3.068, 10.568], [3.366, 1.736, 6.242], [7.773, 1.135, 8.454], [0.888, 9.844, 7.543], [3.694, 7.751, 12.805], [8.456, 7.984, 7.121], [6.737, 3.186, 5.643], [4.052, 6.177, 12.509], [7.229, 0.275, 9.705], [1.851, 8.677, 5.359], [4.404, 3.032, 19.718], [4.536, 2.131, 23.443], [0.872, 9.371, 18.317], [9.773, 0.411, 18.601], [1.188, 8.099, 19.904], [2.785, 0.983, 23.867], [1.662, 1.049, 14.995], [9.574, 4.647, 16.301], [2.783, 10.049, 22.339], [6.288, 10.047, 22.338], [4.68, 6.896, 17.907], [4.536, 3.384, 21.861], [0.824, 4.249, 18.149], [6.288, 8.674, 23.808], [9.786, 8.674, 23.819], [8.047, 8.636, 21.856], [10.49, 0.399, 12.784], [2.784, 6.236, 23.868], [6.368, 9.742, 20.078], [4.536, 0.66, 22.052], [9.783, 4.794, 22.344], [8.035, 5.912, 22.048], [6.287, 0.982, 23.866], [2.792, 9.743, 20.114], [8.022, 8.349, 19.688], [4.535, 7.382, 23.44], [2.778, 5.325, 17.763], [1.028, 8.636, 21.856], [8.038, 3.386, 21.859], [9.663, 9.783, 20.244], [7.987, 6.945, 17.919], [8.047, 4.443, 18.458], [1.035, 0.663, 22.05], [2.782, 4.795, 22.346], [4.534, 5.909, 22.053], [1.035, 3.104, 19.822], [6.215, 1.963, 19.795], [6.287, 3.424, 23.814], [4.611, 9.563, 18.119], [8.038, 0.663, 22.048], [9.755, 7.222, 19.859], [8.25, 9.539, 18.007], [1.034, 3.385, 21.864], [2.781, 8.675, 23.808], [6.285, 6.234, 23.866], [8.038, 2.13, 23.441], [6.285, 4.796, 22.343], [6.279, 5.587, 18.461], [4.537, 8.634, 21.856], [6.308, 1.504, 16.419], [2.969, 7.224, 20.032], [8.343, 8.333, 16.132], [2.621, 1.854, 19.86], [4.353, 1.541, 18.17], [9.853, 4.536, 20.215], [8.037, 7.382, 23.439], [4.211, 2.418, 14.425], [9.781, 3.422, 23.817], [2.772, 0.297, 18.39], [6.244, 0.6, 18.256], [1.032, 7.383, 23.44], [2.743, 4.422, 20.058], [9.782, 6.23, 23.868], [9.786, 10.044, 22.341], [9.785, 0.979, 23.869], [1.033, 5.91, 22.052], [4.629, 8.252, 19.734], [8.098, 6.68, 15.013], [8.144, 1.552, 18.295], [8.032, 3.001, 19.794], [2.785, 3.425, 23.819], [1.035, 2.129, 23.446], [10.392, 0.635, 14.515], [9.87, 1.933, 20.007], [8.012, 5.012, 15.464], [0.651, 3.132, 16.348], [1.37, 8.031, 16.907], [6.338, 7.145, 19.902], [9.866, 2.166, 15.14], [4.558, 4.302, 18.135], [5.787, 3.056, 15.479], [9.715, 5.728, 18.402], [6.455, 4.889, 16.447], [2.603, 9.361, 16.639], [6.348, 8.727, 16.112], [10.262, 7.559, 16.486], [4.426, 8.245, 16.282], [3.988, 8.086, 14.337], [9.493, 9.878, 15.332], [6.182, 4.456, 20.196], [2.407, 4.04, 16.247], [1.22, 6.708, 18.343], [2.853, 1.552, 13.769], [2.641, 6.838, 16.36], [0.927, 1.56, 17.818], [7.369, 3.722, 14.442]]}, "structure_after_r2SCAN": {"cell_angstrom": [10.5, 10.5, 29.0], "elements": "O Si Si O O Si Si O O Si O O Si O O O O O Si O O O O O O O O O Si O O Si O O O Si Si O O O Si O O O Si O O Si O O Si Si Si O Si O O O O Si O O Si Si Si O Si Si O O O O Hf Hf O Hf Hf O O O Hf Hf O O O O O O O O O O Hf O O O Hf Hf Hf O O O O O O Hf O Hf O O O O O O O O O Hf Hf Hf O O O Hf O O O Hf O O Hf Hf Hf O O Hf O O Hf O O Hf O Hf Ge O Ge Zr Ge O O O Zr Zr O O O O Zr O O O O O Ge O O O", "tags": "100010111110100100110000101010101110111100001000010111000110101000100110121112112212122212122221121221112221121211222221211111121211212222111122111111111111111111111111", "positions_angstrom": [[10.132, 10.334, 10.117], [2.773, 7.508, 6.013], [5.548, 6.995, 6.817], [3.584, 1.217, 7.758], [2.138, 1.654, 10.092], [3.217, 6.475, 8.523], [10.237, 4.84, 10.487], [2.8, 4.083, 11.218], [4.054, -0.083, 10.021], [4.444, 10.155, 11.578], [8.504, 2.438, 9.122], [2.497, 7.604, 7.612], [1.798, 2.83, 11.156], [8.548, 8.969, 5.855], [0.393, 4.509, 6.591], [10.089, 8.23, 11.806], [6.854, 7.806, 7.329], [10.115, 5.268, 8.954], [3.532, 1.289, 9.354], [4.621, 8.569, 11.771], [9.142, 8.653, 8.425], [6.147, 5.694, 6.055], [2.276, 0.732, 5.625], [8.913, 0.657, 7.392], [0.413, 3.389, 10.606], [10.33, 0.14, 5.248], [1.682, 2.372, 12.697], [8.212, 4.478, 7.299], [9.725, 9.772, 11.626], [4.796, 1.503, 5.475], [8.777, 4.454, 11.064], [2.027, 4.667, 6.545], [2.918, 6.555, 10.105], [8.134, 9.781, 11.921], [4.434, 2.53, 9.75], [0.05, 9.358, 8.845], [5.401, 3.754, 9.5], [3.277, 0.119, 12.6], [5.798, 0.481, 11.924], [2.086, 7.948, 12.192], [6.69, 4.342, 6.756], [7.545, 0.778, 5.131], [4.416, 7.71, 5.86], [2.776, 3.269, 6.135], [7.278, 0.485, 11.306], [5.593, 3.934, 7.898], [2.401, 5.958, 5.577], [9.656, 5.201, 7.407], [9.346, 6.672, 6.796], [8.157, 1.816, 11.656], [8.824, 0.057, 5.86], [3.627, 5.427, 11.076], [0.908, 7.566, 11.15], [0.954, 8.227, 9.649], [1.202, 10.078, 5.953], [2.55, 5.073, 8.033], [4.798, 6.534, 8.177], [0.555, 5.978, 11.25], [4.924, 5.098, 10.217], [6.364, 1.635, 5.888], [6.597, 3.375, 10.449], [6.475, 1.238, 7.471], [8.128, 3.046, 10.602], [3.366, 1.736, 6.242], [7.773, 1.135, 8.454], [0.888, 9.844, 7.543], [3.608, 7.704, 12.713], [8.456, 7.984, 7.121], [6.737, 3.186, 5.643], [3.932, 6.12, 12.484], [7.213, 0.262, 9.689], [1.851, 8.677, 5.359], [4.283, 2.603, 19.476], [4.393, 1.706, 23.215], [0.686, 8.949, 18.115], [9.63, 0.004, 18.378], [1.043, 7.681, 19.694], [2.642, 0.558, 23.639], [1.544, 0.842, 14.916], [9.437, 4.28, 16.061], [2.64, 9.623, 22.112], [6.145, 9.622, 22.11], [4.431, 6.406, 17.764], [4.392, 2.959, 21.633], [0.677, 3.853, 17.907], [6.145, 8.249, 23.58], [9.643, 8.248, 23.591], [7.904, 8.211, 21.628], [10.484, 0.14, 12.761], [2.64, 5.81, 23.64], [6.217, 9.319, 19.883], [4.393, 0.234, 21.824], [9.64, 4.368, 22.116], [7.892, 5.487, 21.82], [6.144, 0.557, 23.638], [2.63, 9.325, 19.884], [7.876, 7.938, 19.473], [4.392, 6.956, 23.212], [2.703, 4.904, 17.524], [0.884, 8.21, 21.628], [7.895, 2.961, 21.631], [9.496, 9.373, 20.02], [7.828, 6.553, 17.692], [7.931, 4.06, 18.238], [0.892, 0.238, 21.823], [2.639, 4.37, 22.118], [4.391, 5.484, 21.825], [0.893, 2.698, 19.58], [6.094, 1.555, 19.588], [6.144, 2.998, 23.586], [4.462, 9.12, 17.915], [7.895, 0.237, 21.82], [9.618, 6.807, 19.6], [8.067, 9.151, 17.807], [0.891, 2.959, 21.636], [2.638, 8.25, 23.58], [6.142, 5.809, 23.639], [7.895, 1.704, 23.214], [6.142, 4.371, 22.115], [6.154, 5.182, 18.241], [4.394, 8.209, 21.628], [6.16, 1.107, 16.265], [2.816, 6.821, 19.958], [8.183, 7.897, 15.963], [2.49, 1.452, 19.682], [4.214, 1.088, 17.992], [9.729, 4.11, 19.987], [7.894, 6.956, 23.211], [4.081, 2.179, 14.337], [9.638, 2.996, 23.59], [2.612, -0.095, 18.192], [6.129, 0.177, 18.073], [0.889, 6.957, 23.213], [2.647, 4.02, 19.732], [9.639, 5.805, 23.64], [9.643, 9.618, 22.114], [9.642, 0.553, 23.641], [0.89, 5.485, 21.824], [4.46, 7.814, 19.551], [8.025, 6.309, 14.745], [8.01, 1.153, 18.097], [7.924, 2.605, 19.566], [2.642, 2.999, 23.591], [0.892, 1.704, 23.218], [10.294, 0.257, 14.486], [9.747, 1.513, 19.787], [7.886, 4.649, 15.219], [0.524, 2.761, 16.145], [1.211, 7.616, 16.72], [6.191, 6.734, 19.668], [9.635, 1.717, 15.124], [4.506, 3.785, 17.788], [5.625, 2.732, 15.444], [9.605, 5.356, 18.108], [6.354, 4.63, 16.227], [2.411, 8.972, 16.47], [6.206, 8.222, 15.967], [10.074, 7.048, 16.465], [4.25, 7.861, 16.15], [3.86, 8.074, 14.232], [9.526, 9.418, 15.289], [6.023, 4.042, 19.959], [2.285, 3.665, 16.007], [1.187, 6.295, 18.152], [2.717, 1.364, 13.673], [2.495, 6.455, 16.097], [0.813, 1.17, 17.654], [7.191, 3.314, 14.302]]}, "run_times": ["melt and quench of 2 cells with the learned potential PET-MAD, 64 runs (168 atoms): 2,109 to 6,136 s each on 4 vCPUs (AMD EPYC, Intel Xeon).", "r²SCAN relaxation, 128 runs (168 atoms): 109 to 1,569 s each on 16 vCPUs (AMD EPYC, Intel Xeon).", "HSE06 single point, 4 runs (168 atoms): 424 to 1,477 s each on 16 vCPUs (AMD EPYC, Intel Xeon)."]}